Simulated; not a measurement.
{"formula": "LiFePO4", "space_group": "Pnma", "property": "the electronic and static permittivities, Born charges and optical vibrations at Γ", "method": {"name": "the dielectric response, starting from the crystal as relaxed in PBE+U (U = 3.5 eV on Fe)", "program": "our DFT code", "run_in": "PBE+U", "as_run": ["Our DFT code calculated the response to a field and the vibrations at Γ by perturbation theory in PBE+U, for the relaxed crystal, in its magnetic order."], "by_quantity": ["birefringence: PBE+U, of the electrons alone, at long wavelengths; in size", "refractive index: PBE+U, of the electrons alone, at long wavelengths"], "in_general": "Perturbation theory gives the electronic permittivity and, except in most magnets, the Born charges. Where it can't take the ground state's functional, another stands in. Harmonic vibrations give the ions' part. Against measurements, r²SCAN's electronic permittivity was typically 5% off (HSE06's 2%), at worst 31% high or 66% low, and the top frequency 3%. Across 120 crystals, r²SCAN's static permittivity was typically 4% off below 20, and 21% above. Our DFT code gives the electrons' response and force constants. A repeat uses VASP. Our own scripts take slopes where runs give only forces or Berry phases, impose symmetry and sum rules, find the modes, and apply Gonze and Lee's formulas."}, "notes": ["Our DFT code calculated the response to a field and the vibrations at Γ by perturbation theory in PBE+U, for the relaxed crystal, in its magnetic order."], "structure": {"cell": {"a": 10.475, "b": 6.074, "c": 4.752}, "sites": [["Li", "4a", 0, 0, 0], ["Fe", "4c", 0.2174, 0.25, 0.4739], ["P", "4c", 0.4055, 0.25, 0.9177], ["O", "4c", 0.0425, 0.25, 0.7094], ["O", "4c", 0.404, 0.25, 0.2413], ["O", "8d", 0.1653, 0.5464, 0.2846]], "relaxed_in": "PBE+U (U = 3.5 eV on Fe)", "starting_structure": "a measured one from the Crystallography Open Database"}, "values": {"electronic_permittivity": 3.15, "static_permittivity": 9.7, "refractive_index": 1.774, "birefringence": 0.026, "lowest_optical_vibration_at_Γ_in_cm⁻¹": 71, "highest_vibration_at_Γ_without_the_longitudinal_shift_in_cm⁻¹": 1082, "highest_vibration_at_Γ_with_the_longitudinal_shift_in_cm⁻¹": 1118}, "notes_on_the_results": {"notes": ["Electronic permittivity ε∞, with the ions held: 3.15 along a, 3.19 along b and 3.10 along c, with a mean of 3.15. Well below the gap and above the vibrations, the mean gives a refractive index of 1.774, and the birefringence is 0.026.", "Born charges in e, as means over directions: Li +1.13 (principal values +0.84, +1.18 and +1.36), Fe +2.42 (principal values +2.10, +2.53 and +2.64), P +3.41, O1 −1.70 (principal values −2.47, −1.37 and −1.26), O2 −1.64 (principal values −2.42, −1.33 and −1.18), O3 −1.81 (principal values −2.60, −1.66 and −1.16).", "Static permittivity, with the ions free and the cell held: 10.3 along a, 9.92 along b and 8.97 along c, with a mean of 9.73. Of the 6.58 that the ions add to the mean, 1.66 comes from the vibration at 208 cm⁻¹ (kinetic energy 43% Li, 28% O and 21% Fe), 0.98 from that at 156 cm⁻¹ (77% Li and 17% O) and 0.53 from that at 324 cm⁻¹ (48% Li and 45% O). The lowest vibration that adds 0.1 or more is at 128 cm⁻¹ (49% O, 24% P, 16% Li and 11% Fe), and adds 0.12. The polar vibrations' mean frequency, weighted by what each adds and taken over inverse squares, is 222 cm⁻¹.", "Optical vibrations at Γ, without the longitudinal shift, run from 71 to 1082 cm⁻¹, and number 81. The lowest one's kinetic energy is 46% O, 23% P and 21% Fe, and the highest one's 56% O and 43% P. With the field that a long polar wave brings, the highest frequency in any direction is 1118 cm⁻¹."]}, "run_times": {"this_calculation": ["Our DFT code, PBE+U DFPT Γ-point phonons, permittivity and Born charges with their ground state (28 atoms, 36 k-points, spin-polarised): 42 min on 16 vCPUs (AMD EPYC)."]}}